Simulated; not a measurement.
{"formula": "CaGa4O7", "space_group": "C2/c", "property": "large polarons", "method": {"name": "r²SCAN, by Fröhlich's model and Feynman's solution of it, from the band masses, the Born charges and the vibrations at Γ", "program": "dft", "known_error": "In our tests on six simple semiconductors and halides, the electrons' coupling lay within 20% of the value that follows from measurements in five (listed by Devreese, arXiv:cond-mat/0004497) and was half of it in CuCl (whose measured phonon we took from memory), and holes, edges of d or f bands and compounds of Pb, Bi or Po weren't tested."}, "notes": ["Masses are in electron masses, at the polar phonons' energy from each band edge, and α is the Fröhlich coupling. The model leaves out short-range forces, which can trap a carrier whatever its α.", "The remaining notes are on the crystal's structure and ground state.", "The gap in r²SCAN is typically 20 to 30% too narrow, by our tests."], "values": {"electron_frohlich_coupling": 2.18, "electron_polaron_binding_meV": 120, "electron_polaron_mass_m_e": 0.58, "hole_frohlich_coupling": 7.51, "hole_polaron_binding_meV": null, "hole_polaron_mass_m_e": null, "mean_longitudinal_polar_phonon_meV": 53}, "structure": {"cell": {"a": 13.112, "b": 9.119, "c": 5.617, "beta": 104.76}, "sites": [["Ca", "4e", 0, 0.2067, 0.25], ["Ga", "8f", 0.121, 0.4365, 0.7447], ["Ga", "8f", 0.16, 0.0853, 0.8135], ["O", "4e", 0, 0.4641, 0.25], ["O", "8f", 0.1136, 0.2499, 0.6355], ["O", "8f", 0.1141, 0.0659, 0.0936], ["O", "8f", 0.1929, 0.4384, 0.08]], "relaxed_in": "r²SCAN", "starting_structure": "a measured one from the Crystallography Open Database"}, "ground_state": {"method": "r²SCAN", "program": "dft", "energy_above_hull_meV_per_atom": 0, "magnetic_order": "none"}, "notes_on_the_results": {"notes": ["ε∞ is 3.15 and ε₀ is 10.0, and 1/ε∞ − 1/ε₀, as a mean over directions, is 0.213. The longitudinal polar modes that screen most lie between 22 and 100 meV. One mean stands for them only roughly.", "Electrons, at Γ: the conductivity mass is 0.38, and α uses ⟨√m⟩² = 0.37. Summed over the polar modes, α is 2.18, and with a mean phonon of 53 meV the length √(ħ/2mω) is 13.9 Å. The polaron is bound by 120 meV, and its mass is 0.58.", "Holes, at Γ: the conductivity mass is 2.8, and α uses ⟨√m⟩² = 4.8. Summed over the polar modes, α is 7.51, and with a mean phonon of 55 meV the length √(ħ/2mω) is 3.8 Å. The polaron is bound by 488 meV, and its mass is 250. With the band's anisotropy, the coupling adds to the polaron's mass, to first order, as α = 13.79 would in a round band. By direction and band, the masses run from about 0.71 to 34 or more, so one mass stands for them only roughly. The polaron's binding and mass count as no value, since so strongly coupled a carrier may well trap itself and hop, which a large polaron's model doesn't describe. Many carriers would lie further from the edge than the band was followed, so the conductivity mass and the polaron's mass are rough.", "Each band within 0.12 eV of an edge is calculated out to 0.4 Å⁻¹ from it, and interpolated smoothly between the calculated directions. The conductivity mass is from the carriers' mean squared speed in those bands, by Boltzmann's weights. Their kT is set to two fifths of the phonons' energy, so that a parabolic band's current would be carried at that energy.", "For the coupling and the range of masses, a band is taken as a parabola in each direction, which understates α and the polaron's mass where it flattens further out. Where it doesn't reach the phonons' energy, the parabola is fitted where it comes nearest to that, and is rough. In the coupling, a split-off band counts by its Boltzmann factor at 300 K, or is left out if it's over 0.04 eV away and flat in some direction. A polaron's mass is the conductivity mass times the factor that Feynman's whole solution gives for the ellipsoid that best fits its band."]}, "run_times": {"this_property": ["r²SCAN DFPT Γ-point phonons, permittivity and Born charges with their ground state (24 atoms, 32 k-points, 192-point k-mesh for the field's response in a reduced basis): 21 min on 16 vCPUs (AMD EPYC).", "r²SCAN single point with band energies (24 atoms, 32 k-points, bands at 105 k-points): 34 s on 16 vCPUs (AMD EPYC).", "Together these used 5.8 vCPU-hours."]}}